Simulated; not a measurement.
{"formula": "Ti4AgGa5", "space_group": "P4/mmm", "property": "orbital make-up of the electronic states", "method": {"name": "r²SCAN, with Löwdin's projections of the states", "program": "our DFT code", "known_error": "In our tests on 61 crystals, our DFT code and VASP agreed within 0.05 eV on a centre and 1 point on a share nine times in ten, but another choice of orbitals often changes a share by 10 to 60% of itself, and typically moves a centre by 0.1 eV, or by 0.3 for an early metal's d and 0.7 for a metal's p."}, "notes": ["Our DFT code projects the states on free atoms' orbitals, made orthogonal by Löwdin's method, and our own script averages over energy, so counts and shares are approximate.", "A shell's centre is the mean energy of the middle 80% of its filled states, over all its element's atoms, and its marks are the means around their 10% and 90% points. Its count includes its share of the bonds, so a formally empty shell has one too.", "Energies are from the Fermi level, and states are counted down to −12 eV, or −17 for Ti 3d, Ga 4s and Ga 4p. A shell may have gaps between its marks, so its centre is a mean and needn't be a level. Weight in a distant band can pull a mark far out, and the centre too.", "Densities of states are of both spins, and are converged to about 5%, except beside narrow peaks and in dips. Those at the Fermi level are averaged over about 0.1 eV, so beside a steep edge they take in its tail.", "The rest of the states lies in shells that aren't named, such as most elements' outer s, or in no orbital, as between the atoms. Most metals' empty p shells aren't projected on, so their neighbours' counts and shares take in part of that weight."], "values": {"filled_shells": {"Ti 3d": {"electrons_per_atom": 3.0, "centre_eV": -1.52, "lower_mark_eV": -4.7, "upper_mark_eV": -0.3}, "Ag 4d": {"electrons_per_atom": 9.7, "centre_eV": -5.6, "lower_mark_eV": -7.0, "upper_mark_eV": -4.3}, "Ga 4s": {"electrons_per_atom": 1.1, "centre_eV": -7.02, "lower_mark_eV": -9.7, "upper_mark_eV": -3.2}, "Ga 4p": {"electrons_per_atom": 2.4, "centre_eV": -3.41, "lower_mark_eV": -7.9, "upper_mark_eV": -1.0}}, "states_at_the_fermi_level_per_eV_per_atom": 0.55, "mean_states_per_eV_per_atom_in_ranges_from_the_fermi_level": {"−1.5 to 0 eV": 0.61, "−0.3 to 0 eV": 0.61, "0 to 0.3 eV": 0.48, "0 to 1.5 eV": 0.6}, "shares_at_the_fermi_level_percent": {"Ti 3d": 76, "Ga 4p": 16, "Ga 4s": 2, "Ag 4d": 1, "the rest": 5}, "states_at_the_fermi_level_per_eV_per_atom_of_its_element": {"Ti 3d": 1.04, "Ag 4d": 0.044, "Ga 4s": 0.025, "Ga 4p": 0.17}}, "structure": {"cell": {"a": 2.819, "c": 19.684}, "sites": [["Ti", "2g", 0, 0, 0.2022], ["Ti", "2g", 0, 0, 0.4003], ["Ag", "1a", 0, 0, 0], ["Ga", "1d", 0.5, 0.5, 0.5], ["Ga", "2h", 0.5, 0.5, 0.1052], ["Ga", "2h", 0.5, 0.5, 0.3016]], "relaxed_in": "r²SCAN", "starting_structure": "a calculated one from the Alexandria database"}, "ground_state": {"method": "r²SCAN", "program": "our DFT code", "energy_above_hull_meV_per_atom": 53, "magnetic_order": "none"}, "notes_on_the_results": {"notes": ["Within 1.5 eV of the Fermi level the density of states, per eV and atom and averaged over about 0.1 eV, is highest (0.92) at +1.20 eV. Within 1.5 eV of the Fermi level it is lowest (0.37) at +0.60 eV."]}, "run_times": {"this_property": ["Our DFT code, r²SCAN single point with density of states (10 atoms, 507 k-points, 2,116-point k-mesh for the density of states): 31 s on 16 vCPUs (Intel Xeon)."]}}